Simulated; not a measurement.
{"formula": "CrSeS", "space_group": "R3m", "property": "relaxed structure and formation energy", "method": {"name": "r²SCAN+rVV10", "program": "dft", "known_error": "On layered crystals in our tests, it missed measured formation enthalpies by 0.08 eV per atom and volumes by 1.9% on average. Its competing phases and elements may have used any of our builds. Put on one zero, their energies agreed within 0.13 meV per atom in nine of ten, but about one magnetic run in fifty ended in another state."}, "notes": ["A learned potential took the relaxation's first steps, and DFT finished it. No distortion of lower symmetry was looked for, except any that an order of spins or orbitals brings, so the crystal may be unstable against one.", "The hull is built from a list of measured and predicted phases of these elements, in the same method. Most of those were relaxed by a learned potential and then loosely by DFT, which in a few left the potential's cell as it was.", "In our tests the cohesive energies of 22 transition metals missed by 0.4 eV per atom on average, and a compound carries its elements' errors in proportion.", "The states at the Fermi level are averaged over about 0.1 eV.", "Without a U, r²SCAN+rVV10 can turn an insulating sulfide or selenide with moments into a metal, as r²SCAN did GaV₄S₈ in our tests, though most such metals had no gap in HSE06 either.", "r²SCAN+rVV10 can give a metal moments that are too large, or that the real one lacks, and can choose the wrong order."], "structure": {"cell": {"a": 3.383, "c": 17.74}, "sites": [["Cr", "3a", 0, 0, 0], ["Se", "3a", 0, 0, 0.2433], ["S", "3a", 0, 0, 0.7374]], "relaxed_in": "r²SCAN+rVV10", "before_relaxation": {"source": "a calculated one from the Alexandria database", "space_group": "Cm", "cell": {"a": 5.862, "b": 3.385, "c": 6.605, "beta": 105.16}, "sites": [["Cr", "2a", 0, 0, 0], ["Se", "2a", 0.2591, 0, 0.7477], ["S", "2a", 0.7242, 0, 0.1954]]}}, "values": {"formation_energy_eV_per_atom": -0.701, "energy_above_hull_meV_per_atom": 120, "cohesive_energy_eV_per_atom": 3.88, "band_gap_eV": 0.0, "states_at_fermi_level_per_eV_per_atom": 0.52, "unenhanced_sommerfeld_coefficient_mJ_per_K2_per_mol_of_atoms": 1.23, "density_g_per_cm3": 4.62, "volume_Å3_per_atom": 19.54, "magnetic_order": "ferromagnetic", "kind_of_order_is_decided_in_this_method": true, "net_moment_μB_per_formula_unit": 2.23, "dimensions_of_bonding": 2, "is_polar": true, "nearest_neighbours_Å": {"Cr–S": 2.32, "Cr–Se": 2.52}, "neighbours": {"Cr": "3 S at 2.32 Å and 3 Se at 2.52 Å [CrS₃Se₃ octahedron, angles 84 to 94°]", "Se": "3 Cr at 2.52 Å", "S": "3 Cr at 2.32 Å"}, "shortest_distances_of_other_pairs_Å": {"Cr–Cr": 3.38}, "lowest_mixture_of_other_formulas": [{"formula": "Cr2S3", "space_group": "R-3", "share_of_atoms": 0.556, "formation_energy_eV_per_atom": -1.059, "structure_is_from": "the Materials Project"}, {"formula": "Cr2Se3", "space_group": "R-3", "share_of_atoms": 0.278, "formation_energy_eV_per_atom": -0.834, "structure_is_from": "the Materials Project"}, {"formula": "Se", "share_of_atoms": 0.167}], "energy_above_that_mixture_meV_per_atom": 120}, "notes_on_the_results": {"notes": ["The crystal's relaxation began in space group Cm with 3 atoms in the primitive cell, and ended within 0.03 Å of the higher symmetry of space group R3m.", "Through its 3 Se and 3 S, Cr shares edges with 6 Cr.", "The strongest bonds, judged by their lengths, form layers, and the shortest contact between those is Se–S at 3.63 Å.", "The formation energy is relative to antiferromagnetic bcc Cr, trigonal Se and orthorhombic S₈.", "Another structure of this formula, one built by analogy in space group P-6m2, lies 105 meV per atom above the crystal."]}, "run_times": {"relaxation_and_ground_state": ["The learned potential PET-OMat, first guess at the structure, which DFT may not use (3 atoms): 8 s on 4 vCPUs (AMD EPYC).", "r²SCAN+rVV10 single point, 8 runs (3 atoms): from 8 s (144 k-points, spin-polarised) to 22 s (576 k-points, spin-polarised, light settings) on 4 vCPUs (Intel Xeon), summing to 2.1 min.", "r²SCAN+rVV10 single point, 10 runs (spin-polarised, light settings): from 5 s (6 atoms, 270 k-points) to 15 s (12 atoms, 144 k-points) on 16 vCPUs, summing to 84 s.", "r²SCAN+rVV10 relaxation, 12 runs (spin-polarised): from 12 s (3 atoms, 605 k-points, 8 steps) to 96 s (12 atoms, 960 k-points, 4 steps) on 16 vCPUs, summing to 7.2 min.", "r²SCAN+rVV10 single point with band energies (3 atoms, 3,840 k-points, bands at 988 k-points, spin-polarised): 45 s on 16 vCPUs (Intel Xeon).", "Together these used 2.6 vCPU-hours."]}}